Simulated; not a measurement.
{"material": "amorphous Ag₅Se₇₀Te₂₅", "nominal_atomic_percent": {"Ag": 5.0, "Se": 70.0, "Te": 25.0}, "how_its_cells_were_made": "The learned potential PET-MAD-S 1.6 cooled 6 melts of about 100 atoms (starting temperature 700 to 800 K) at 5.5 to 6 K/ps, under 1 GPa and with its pressure corrected to DFT's, to 45% of their starting temperature, and then to 300 K in a few ps. VASP, in r²SCAN+rVV10 without spin, then relaxed each glass's atoms and volume at 0 K. The melts were cooled under a load, which was chosen to bring six trial glasses near their measured densities. So fast a quench leaves more disorder than a real glass has, and the composition may really crystallise or unmix.", "cell": "Number 2 of 5. One cell's values scatter about the glass's.", "atoms_in_the_cell": {"Ag": 6, "Se": 71, "Te": 25}, "structure": {"method": "A learned potential's quench, last relaxed in r²SCAN+rVV10 by our DFT code.", "cubic_cell_side_angstrom": 14.65, "positions_angstrom": {"Ag": [[4.32, 7.75, 2.75], [0.79, 14.03, 8.51], [0.97, 14.1, 0.42], [8.97, 10.3, 11.94], [7.53, 2.8, 12.97], [7.23, 4.58, 7.1]], "Se": [[8.6, 8.29, 2.5], [12.88, 10.53, 3.65], [8.41, 5.93, 13.0], [3.57, 9.5, 8.18], [3.23, 5.65, 9.95], [10.87, 10.73, 0.69], [12.16, 5.93, 10.42], [9.26, 0.9, 6.45], [13.31, 6.13, 6.62], [9.0, 4.86, 1.75], [1.2, 7.21, 1.0], [4.91, 12.2, 1.06], [13.54, 7.13, 1.47], [1.63, 2.49, 6.3], [0.63, 11.69, 13.44], [11.13, 5.19, 2.69], [9.53, 3.29, 6.11], [6.73, 10.92, 12.95], [12.9, 0.17, 5.82], [3.68, 12.13, 6.3], [4.38, 0.83, 2.52], [1.63, 10.55, 1.57], [14.44, 3.03, 9.68], [4.68, 4.96, 11.64], [12.37, 14.33, 3.54], [3.54, 4.48, 1.7], [7.81, 4.98, 9.65], [13.48, 1.07, 8.92], [2.13, 13.33, 12.57], [6.46, 12.11, 9.12], [9.79, 10.69, 4.86], [6.64, 5.09, 14.25], [13.96, 3.41, 3.26], [11.23, 9.18, 12.07], [13.73, 6.77, 8.84], [2.74, 2.04, 8.3], [1.89, 3.11, 0.77], [0.61, 14.38, 11.1], [11.72, 14.17, 0.16], [3.14, 5.72, 6.35], [10.35, 0.58, 13.16], [7.34, 0.46, 5.27], [9.66, 1.31, 2.0], [9.87, 10.42, 8.53], [9.92, 6.36, 5.26], [2.12, 6.02, 2.81], [2.12, 8.44, 12.32], [1.2, 8.52, 4.85], [8.35, 7.16, 6.87], [8.73, 12.11, 9.77], [1.09, 2.03, 2.72], [3.93, 14.4, 5.55], [1.17, 4.98, 12.32], [10.46, 7.52, 10.57], [13.58, 0.97, 14.62], [13.11, 12.15, 9.03], [6.06, 6.03, 3.87], [5.94, 14.05, 12.05], [10.85, 3.65, 8.08], [12.73, 6.6, 13.97], [13.75, 12.58, 2.83], [7.68, 10.95, 5.85], [2.72, 9.82, 3.61], [4.66, 1.55, 0.31], [11.82, 7.71, 5.7], [9.39, 3.27, 9.88], [4.31, 0.97, 11.43], [11.85, 0.58, 11.33], [1.36, 8.84, 8.61], [9.85, 4.16, 12.8], [4.48, 7.87, 0.04]], "Te": [[8.56, 13.65, 2.98], [6.67, 8.09, 10.36], [5.35, 10.45, 10.91], [11.25, 11.83, 6.89], [8.06, 2.95, 3.17], [6.88, 0.49, 14.21], [2.9, 13.3, 2.2], [12.14, 3.07, 1.43], [0.81, 0.06, 5.79], [13.6, 4.29, 13.46], [6.5, 9.63, 1.95], [5.03, 1.16, 7.33], [1.31, 2.41, 11.7], [9.72, 8.53, 0.14], [4.8, 6.95, 8.28], [14.14, 10.19, 5.87], [6.62, 8.28, 5.34], [8.91, 12.38, 0.48], [2.96, 12.43, 8.72], [0.71, 10.07, 10.9], [5.93, 2.94, 10.62], [6.28, 11.85, 3.68], [3.26, 9.97, 14.07], [11.84, 12.61, 11.13], [5.02, 4.29, 5.48]]}}, "density": {"method": "The volume that VASP's r²SCAN+rVV10 gave after the learned potential's quench.", "known_error": "It was about 4% under the measured density in 32 chalcogenide glasses and films.", "g_per_cm3": 4.99}, "thermal_conductivity": {"method": "Calculated by the harmonic theory of Allen and Feldman, in r²SCAN+rVV10 without spin, by our plane-wave PAW DFT code. That relaxed the cell's atoms again at its volume, to 0.003 eV/Å, and found its force constants by perturbation theory, at 420 eV and Γ. They were interpolated to 4×4×4 wavevectors. The long-ranged forces of the Born charges are left out in this cell, where the filled and empty levels at that k-point, which may be a defect's, lie within 0.5 eV, and the levels there are smeared by 0.05 eV. A mode's diffusivity sums its couplings to the others by the heat flux, and we gave that sum's delta function a Gaussian's standard deviation of 0.3 meV, which is four spacings of the lower half of the modes. The modes have Bose–Einstein statistics, and the structure is frozen at every temperature. Anharmonicity, the long free paths of sound waves, any electrons' heat and a film's interfaces are left out.", "known_error": "It usually reads low, and it failed its check on changes. For about 35 chalcogenide glasses and films at room temperature, it gave a median of about 0.75 of the measured value, and 0.6 to 1.15 for eight in ten. Most bulk selenides read about 0.7, as did Ge₂Sb₂Te₅, the best-measured film, while one laboratory's films and two Te-rich glasses mostly read high. It followed the changes among bulk Ge–Ga–Se glasses, but among like tellurides it did worse than assuming none. Other temperatures are unchecked, and many such glasses soften or crystallise below 600 K.", "at_300_k_w_per_m_k": 0.134, "along_x_y_and_z_at_300_k_w_per_m_k": [0.125, 0.142, 0.135], "by_temperature_w_per_m_k": {"100 K": 0.126, "150 K": 0.131, "200 K": 0.132, "250 K": 0.133, "300 K": 0.134, "400 K": 0.134, "500 K": 0.134, "600 K": 0.135}, "notes_on_the_results": {"cautions": ["It had an imaginary mode of 4.1 cm⁻¹ at Γ, and was pushed along that and relaxed again."]}}, "notes_on_the_results": {"remarks": ["One melt gave no relaxation. The relaxation stalled."]}, "run_times": ["r²SCAN+rVV10 relaxation, perturbation theory and Allen–Feldman sums in our DFT code (102 atoms): 9,831 s on 16 vCPUs (AMD EPYC)."]}